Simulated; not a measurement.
{"formula": "Bi3InTe6", "space_group": "R3m", "property": "band gap", "method": {"name": "HSE06, without phonons or spin–orbit coupling, but for the values that name the coupling", "program": "dft", "known_error": "In our tests on 56 compounds of Tl, Pb or Bi, HSE06 without spin–orbit coupling missed the measured gap by 0.5 eV on average, and was usually too wide."}, "notes": ["The change that spin–orbit coupling makes to the gap is from HSE06 made self-consistent with it.", "In our tests on 16 gaps under 4 eV, HSE06 with the coupling was 0.2 eV narrower than measured on average, and it can be 1 eV narrower in an ionic crystal.", "Coordinates of k are in the reciprocal axes of the conventional cell."], "caution": "Some of these results are doubtful; see the notes after them.", "values": {"band_gap_eV": 0.49, "gap_type": "indirect", "valence_top_at": "zone-boundary point k = (0, 0, 1.5)", "conduction_bottom_at": "zone-boundary point k = (0.5, 0, 0.5)", "least_direct_gap_eV": 0.95, "least_direct_gap_at": "zone-boundary point k = (0, 0, 1.5)", "band_gap_with_spin_orbit_eV": 0.0}, "structure": {"cell": {"a": 4.355, "c": 62.169}, "sites": [["Bi", "3a", 0, 0, 0], ["Bi", "3a", 0, 0, 0.1032], ["Bi", "3a", 0, 0, 0.5028], ["In", "3a", 0, 0, 0.6027], ["Te", "3a", 0, 0, 0.1972], ["Te", "3a", 0, 0, 0.3001], ["Te", "3a", 0, 0, 0.4086], ["Te", "3a", 0, 0, 0.6944], ["Te", "3a", 0, 0, 0.8028], ["Te", "3a", 0, 0, 0.9127]], "relaxed_in": "r²SCAN+rVV10", "starting_structure": "a calculated one, made by putting other elements into a structure from the Materials Project or the Crystallography Open Database and relaxing it with the learned potential PET-OMat"}, "ground_state": {"method": "r²SCAN+rVV10", "program": "dft", "energy_above_hull_meV_per_atom": 11, "band_gap_eV": 0.27, "band_gap_with_spin_orbit_eV": 0.0, "magnetic_order": "none"}, "notes_on_the_results": {"notes": ["With the coupling, any gap is under 0.05 eV."]}, "run_times": {"this_property": ["HSE06 single point with band energies, 4 runs (10 atoms): from 34 s (25 k-points, bands at 3 k-points) to 61 s (49 k-points, bands at 7 k-points) on 16 vCPUs (AMD EPYC), summing to 3.0 min.", "HSE06+SOC single point with band energies (10 atoms, 49 k-points, bands at 4 k-points): 4.6 min on 32 vCPUs (AMD EPYC).", "Together these used 3.3 vCPU-hours."]}}